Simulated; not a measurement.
{"formula": "FePS", "space_group": "P2_1/c", "property": "Bader charges", "method": {"name": "r²SCAN, with Bader's analysis of the density", "program": "our DFT code", "known_error": "In our tests on over 100 crystals, our DFT code's and VASP's mean charges of an element differed by 0.01 e in the median, and by about 0.3 e at most, in perchlorates, where our DFT code's match a calculation with all the electrons."}, "notes": ["A Bader charge is not an oxidation state: in a salt it's usually smaller, and in an alloy it also counts how the atoms share the space.", "Our own script averages the atoms' charges, and gives any maximum of the density on a bond between two like atoms of a non-metal or metalloid to those atoms."], "caution": "The crystal's structure or ground state is in some doubt; see the notes after the results.", "structure": {"cell": {"a": 5.499, "b": 5.489, "c": 5.543, "beta": 111.1}, "sites": [["Fe", "4e", 0.2235, 0.0008, 0.2074], ["P", "4e", 0.3524, 0.6263, 0.1266], ["S", "4e", 0.1596, 0.1255, 0.8161]], "relaxed_in": "r²SCAN", "starting_structure": "a calculated one from the Materials Project"}, "values": {"mean_charges_e": {"Fe": 0.56, "P": 0.03, "S": -0.59}, "mean_basin_volumes_Å3": {"Fe": 9.2, "P": 14.4, "S": 15.3}}, "ground_state": {"method": "r²SCAN", "program": "our DFT code", "energy_above_hull_meV_per_atom": 37, "magnetic_order": "none"}, "notes_on_the_results": {"notes": ["The remaining notes are on the crystal's structure and ground state.", "The crystal lies 37 meV per atom above another structure of this formula, one from our own calculations in space group P2_1/c too but with its atoms arranged differently.", "At its size, the gap in r²SCAN is typically 20 to 40% too narrow, by our tests, and can be under half the real one."]}, "run_times": {"this_property": ["Our DFT code, r²SCAN single point with Bader charges (12 atoms, 240 k-points): 24 s on 4 vCPUs (AMD EPYC)."]}}